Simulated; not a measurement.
{"formula": "MgRh2Ge2", "space_group": "P2_1/m", "property": "optical response and colour of a metal", "method": {"name": "r²SCAN", "program": "dft", "known_error": "In our tests on 21 metals, its reflectance near 633 nm missed the measured one by 4 percentage points in the median, but by 19 to 28 in copper, TiN and AuAl₂, and in an earlier test by 38 in VN."}, "notes": ["The spectrum is that of independent particles, without local fields or spin–orbit coupling. The free electrons' damping isn't calculated, but taken as 0.1 eV. The transitions between bands are smeared by 0.1 eV, and their lifetimes, which would smooth peaks and dips, are left out.", "A reflectance is a flat surface's at normal incidence, and the colour is that of its mirror reflection in daylight. They and ε are means over polarisations. The film is free-standing and has that mean ε, and the sunlight is AM1.5G. The sphere is far smaller than the wavelength, and a value for a range is a mean over photon energy.", "The lowest plasmon is taken as the first energy at which ε₁ rises through zero with an ε₂ under 2, or under 5 if that zero is sharp. The strongest peak of energy loss can lie far higher. Over 8 eV ε₁ often grazes zero, so the plasmon can be many eV wide, and another zero could have counted. Its energy hasn't been tested against measurement."], "structure": {"cell": {"a": 4.676, "b": 4.3, "c": 8.218, "beta": 102.69}, "sites": [["Mg", "2e", 0.1691, 0.25, 0.2683], ["Rh", "2e", 0.1228, 0.25, 0.902], ["Rh", "2e", 0.7377, 0.25, 0.5266], ["Ge", "2e", 0.2833, 0.25, 0.6376], ["Ge", "2e", 0.6536, 0.25, 0.9678]], "relaxed_in": "r²SCAN", "starting_structure": "a calculated one from the Alexandria database"}, "values": {"unscreened_plasma_energy_of_free_electrons_eV": 3.55, "least_unscreened_plasma_energy_over_polarisations_eV": 2.89, "polarisation_of_plasmon_and_onset": "in the direction in which the crystal conducts best", "lowest_plasmon_eV": 18.47, "interband_onset_eV": null, "reflectance_percent": {"450 nm": 41, "550 nm": 43, "633 nm": 44, "650 nm": 44}, "permittivity_at_633_nm": {"ε1": 5.5, "ε2": 15}, "interband_ε2": {"0.5 eV": 22, "0.75 eV": 24, "1 eV": 24, "1.25 eV": 19, "1.5 eV": 16, "2 eV": 14, "3 eV": 13, "5 eV": 9.7}, "colour_CIELAB": {"L*": 71, "a*": -1, "b*": 2, "C*": 2}, "sunlight_absorbed_by_an_opaque_piece_percent": 52, "daylight_through_a_10_nm_film_percent": 31, "width_of_hyperbolic_range_eV": 0.0, "absorption_of_a_small_sphere_in_water_um2_per_um3": {"400 to 700 nm": 14, "700 to 1350 nm": 7.0}, "mean_interband_ε2_from_800_to_2500_nm": 21}, "ground_state": {"method": "r²SCAN", "program": "dft", "energy_above_hull_meV_per_atom": 73, "magnetic_order": "none"}, "notes_on_the_results": {"notes": ["The free electrons' plasma energy is 3.55 eV (4.2 along b, 3.5 along a and 2.9 perpendicular to the ab plane). The plasmon is given for light polarised in the direction in which the crystal conducts best. That polarisation's ε₁ first rises through zero at 1.29 eV, but with an ε₂ of 15 that is too damped to count as a plasmon. The lowest zero that is sharp, or has little loss, is the plasmon at 18.47 eV.", "For light polarised in the direction in which the crystal conducts best, the ε₂ of the transitions between bands is already over 1 at 0.3 eV, the lowest energy that is looked at, so no onset is given. A clear window, in which it stays under 1 just above the plasmon, is looked for only where the plasmon lies under 5 eV.", "At 633 nm, depending on the polarisation, the reflectance runs from 41 to 47%, a contrast of 7 points by the unrounded values.", "The absorption of a small sphere of it in water has no strong, clear peak between 0.5 and 5 eV, but rises to 44 μm² per μm³ by 5 eV. The sphere's plasmon needs ε₁ near −3.5 and a small ε₂.", "From 4.23 eV to 6.65 eV, ε₁ is negative for one polarisation and positive for another, and that is the widest of several such stretches. But to count as hyperbolic it has to be larger in size than ε₂ in both, and no such range is 0.05 eV wide. Within that stretch it comes nearest at 5.16 eV, where ε is −1.9 + 9.8i at 10° from a and 2.6 + 9.5i nearly perpendicular to the ab plane."]}, "run_times": {"this_property": ["r²SCAN single point with independent-particle optics (10 atoms, 378 k-points, 189-point k-mesh for the optics, 143 bands, k·p interpolation between the k-points): 44 s on 16 vCPUs (AMD EPYC)."]}}